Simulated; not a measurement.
{"formula": "MnSO4", "space_group": "Cmcm", "property": "relaxed structure and ground state", "method": {"name": "r²SCANh", "program": "dft", "in_general": "The crystal is relaxed with density functional theory in a plane-wave PAW code, using r²SCANh, a hybrid of r²SCAN with a tenth of exact exchange, with spin. DFT starts from a learned potential's guess (PET-MAD or PET-OMat) where that lies near the starting structure, and from the starting structure too where the guess goes far. A few collinear magnetic orders are tried wherever a moment survives, and the relaxation keeps the starting symmetry unless such an order lowers it. All this is at 0 K, for perfectly ordered crystals, without zero-point energy, spin–orbit coupling, a Hubbard U or long-range dispersion forces. Here r²SCAN relaxes each crystal first and searches its magnetic orders. r²SCANh then relaxes it again on a coarser k-mesh, and its energy is corrected to the usual mesh by the change that r²SCAN shows between the two. That leaves an error of about 2 meV per atom in an insulator, and up to 20 in a metal. Where both functionals give a crystal no moments and a gap of over 0.15 eV, and r²SCAN shows that the coarser mesh displaces its structure, that is corrected in the same way."}, "structure": {"cell": {"a": 5.274, "b": 8.055, "c": 6.783}, "sites": [["Mn", "4a", 0, 0, 0], ["S", "4c", 0, 0.3528, 0.25], ["O", "8f", 0, 0.2533, 0.0708], ["O", "8g", 0.2299, 0.4611, 0.25]], "relaxed_in": "r²SCANh", "starting_structure": "a measured one from the Crystallography Open Database", "before_relaxation": {"space_group": "Cmcm", "cell": {"a": 5.267, "b": 8.046, "c": 6.848}, "sites": [["Mn", "4a", 0, 0, 0], ["S", "4c", 0, 0.35, 0.25], ["O", "8f", 0, 0.25, 0.058], ["O", "8g", 0.25, 0.469, 0.25]]}}, "values": {"volume_Å3_per_atom": 12.01, "density_g_per_cm3": 3.48, "formation_energy_eV_per_atom": -1.799, "band_gap_eV": 5.37, "least_direct_gap_eV": 5.4, "magnetic_order": "antiferromagnetic", "net_spin_moment_μB_per_formula_unit": 0.0, "largest_atomic_spin_moment_μB": 4.23}, "measured": ["Measured at an unlisted temperature: a = 5.267 Å, b = 8.046 Å and c = 6.848 Å (Neues Jahrbuch für Mineralogie. Monatshefte, page 210, 1958; COD 1538523). The relaxed volume is 0.7% smaller. In the measured cell, the relaxed fractional coordinates put every atom within 0.13 Å of its measured place. One S atom's 4 nearest O in the measured crystal lie at a mean of 1.58 Å, and in the relaxed one the same atoms lie at a mean of 1.47 Å. Either the calculation or the measurement may be at fault, since published coordinates are often much less sure than the cell."], "notes_on_the_results": {"notes": ["Relaxed MnSO₄: space group Cmcm, 12 atoms in the primitive cell, 12.01 Å³ per atom, 3.48 g/cm³", "Neighbours: Mn has 6 O (2 at 2.10 and 4 at 2.24 Å) [MnO₆ octahedron, angles 79 to 101°]. S has 4 O (2 at 1.46 and 2 at 1.49 Å). O1 has 1 S at 1.46 Å and 1 Mn at 2.10 Å (S–O–Mn 137°). O2 has 1 S at 1.49 Å and 2 Mn at 2.24 Å. The shortest Mn–Mn distance is 3.39 Å.", "Formation energy: −1.799 eV per atom, from antiferromagnetic δ-Mn (space group Im-3m, not its usual form), orthorhombic S₈ (space group Fddd) and O₂ molecules.", "Magnetism: antiferromagnetic, with no net moment. Spins are opposed in all of the Mn–Mn pairs at 3.39 Å and in none at 4.81 Å. The spins form alternating (001) layers, 3.4 Å apart. The moments within atomic spheres, whose radii are about 0.4 of each atom's shortest bond and so grow with it, are Mn ±4.23 μB. r²SCAN searched the magnetic orders from nine collinear starts, and its best with opposed spins was then relaxed in r²SCANh, as were parallel spins. In r²SCANh it lies 6.2 meV per Mn below them. In r²SCAN itself, the best order with opposed spins lies 9.6 meV per Mn below parallel spins.", "r²SCAN had relaxed the crystal to 12.05 Å³ per atom.", "Band gap (r²SCANh): 5.37 eV, indirect, from the zone-boundary point k = (0.5, 0.5, 0.5) to the zone-boundary point k = (0, 1, 0.5). The least direct gap is 5.40 eV, at the zone-boundary point k = (0, 1, 0.5). On this structure r²SCAN's gap is 3.71 eV, and its least direct gap is 3.76 eV. Here k is in the reciprocal axes of the conventional cell."]}, "run_times": {"this_calculation": ["r²SCAN single point, 16 runs (spin-polarised): from 4 s (12 atoms, 24 k-points) to 14 s (12 atoms, 288 k-points) on 4 vCPUs (AMD EPYC), summing to 2.1 min.", "r²SCAN single point, 2 runs (12 atoms, 288 k-points, spin-polarised): 6 s each on 16 vCPUs (AMD EPYC).", "r²SCAN relaxation (12 atoms, 60 k-points, spin-polarised, 7 steps): 13 s on 4 vCPUs (AMD EPYC).", "r²SCAN relaxation (12 atoms, 288 k-points, spin-polarised, 5 steps): 16 s on 16 vCPUs (Intel Xeon).", "r²SCANh single point, 2 runs (12 atoms, 24 k-points, spin-polarised): 9 to 10 s each on 16 vCPUs (AMD EPYC).", "PBEsol+U single point, 2 runs (12 atoms, 3×3×3 k-mesh, spin-polarised): 5 s each on 4 vCPUs (AMD EPYC).", "r²SCANh single point, 2 runs (12 atoms, 24 k-points, spin-polarised): 31 to 35 s each on 16 vCPUs (Intel Xeon).", "r²SCANh relaxation, 2 runs (12 atoms, 24 k-points, spin-polarised): 33 s (5 steps) and 36 s (6 steps) on 16 vCPUs (Intel Xeon).", "r²SCAN single point with band energies, 3 runs (12 atoms, 288 k-points, spin-polarised): from 9 s (bands at 47 k-points) to 10 s (bands at 134 k-points) on 16 vCPUs, summing to 28 s.", "r²SCANh single point with band energies (12 atoms, 48 k-points, bands at 3 k-points, spin-polarised): 16 s on 16 vCPUs (AMD EPYC).", "Together these used 70 vCPU-minutes."]}}